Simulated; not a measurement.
{"formula": "Eu(H2PO4)2", "space_group": "P1", "property": "refractive index and optical absorption", "method": {"name": "r²SCAN+rVV10 by independent particles, moved to HSE06's gap, without excitons, local fields, phonons or spin–orbit coupling", "program": "dft", "known_error": "We have no test on magnets, and in our tests on 54 other crystals with direct gaps over 1.2 eV, it missed the refractive index measured below the gap by 3% on average."}, "notes": ["The onsets share the error of HSE06's gap. In our tests on three rock-salt chalcogenides of divalent europium, HSE06's gap was 1 to 1.5 eV narrower than the measured one, and we have no test on its other compounds.", "The remaining notes are on the crystal's structure and ground state.", "r²SCAN can make the volume of a compound of divalent Eu 5% too small.", "r²SCAN puts europium's filled 4f states too high, so the real gap may be much wider than r²SCAN's.", "r²SCAN+rVV10 can choose the wrong magnetic order, or give one to a crystal that really has none."], "caution": "Some of these results are doubtful; see the notes after them.", "structure": {"cell": {"a": 5.741, "b": 7.611, "c": 8.21, "alpha": 108.58, "beta": 109.41, "gamma": 94.49}, "sites": [["Eu", "1a", 0, 0, 0], ["Eu", "1a", 0.3605, 0.6058, 0.8332], ["H", "1a", 0.0382, 0.1703, 0.6465], ["H", "1a", 0.2023, 0.8248, 0.435], ["H", "1a", 0.3306, 0.4352, 0.1917], ["H", "1a", 0.4243, 0.2848, 0.4238], ["H", "1a", 0.6059, 0.9788, 0.4863], ["H", "1a", 0.6954, 0.3235, 0.9261], ["H", "1a", 0.7722, 0.6213, 0.3487], ["H", "1a", 0.9392, 0.3194, 0.4101], ["P", "1a", 0.0179, 0.5706, 0.1201], ["P", "1a", 0.3559, 0.0397, 0.7256], ["P", "1a", 0.6751, 0.0482, 0.2674], ["P", "1a", 0.6895, 0.5555, 0.5661], ["O", "1a", 0.0247, 0.6554, 0.3161], ["O", "1a", 0.1357, 0.7071, 0.0574], ["O", "1a", 0.1549, 0.3936, 0.1015], ["O", "1a", 0.2143, 0.2137, 0.7358], ["O", "1a", 0.2279, 0.8994, 0.7787], ["O", "1a", 0.338, 0.9507, 0.5208], ["O", "1a", 0.4385, 0.1279, 0.2402], ["O", "1a", 0.4517, 0.4056, 0.5301], ["O", "1a", 0.6177, 0.5894, 0.3758], ["O", "1a", 0.6298, 0.1308, 0.8481], ["O", "1a", 0.6718, 0.8787, 0.1099], ["O", "1a", 0.6916, 0.7252, 0.7232], ["O", "1a", 0.7398, 0.474, 0.9839], ["O", "1a", 0.7551, 0.0146, 0.4588], ["O", "1a", 0.9107, 0.1993, 0.3026], ["O", "1a", 0.9249, 0.4737, 0.5961]], "relaxed_in": "r²SCAN+rVV10", "starting_structure": "a guess, made by putting other elements into another crystal's structure, and relaxing or resizing it with learned potentials"}, "values": {"refractive_index_at_long_wavelengths": 1.6, "electronic_permittivity": 2.55, "refractive_index_at_589_nm": 1.61, "refractive_index_at_589_nm_by_polarisation": {"at 38° from c": 1.58, "at 14° from a": 1.62, "at 50° from b": 1.63}, "birefringence_at_long_wavelengths": 0.045, "birefringence_at_589_nm": 0.046, "abbe_number": 55, "onset_of_direct_absorption_at_1_per_μm_eV": 4.36, "onset_above_band_gap_eV": 1.26, "onset_of_direct_absorption_at_10_per_μm_eV": 10.23, "direct_absorption_at_589_nm_per_μm": 0, "efficiency_of_an_ideal_solar_cell_0.5_μm_thick_by_direct_absorption_percent": 0.4}, "ground_state": {"method": "r²SCAN+rVV10", "program": "dft", "energy_above_hull_meV_per_atom": 11, "magnetic_order": "ferromagnetic", "kind_of_order_is_decided_in_this_method": false}, "notes_on_the_results": {"notes": ["Every transition is moved up by 2.35 eV, which makes the least direct gap 3.10 eV, as in HSE06. That is also its band gap.", "The transition across r²SCAN+rVV10's least direct gap, at Γ, is forbidden or nearly so: its Kane energy 2|p|²/m is under 0.01 eV. No transition at that point up to 3.0 eV higher has a mean Kane energy of 1 eV.", "Direct absorption that is under 1 per μm, but can still matter in a thick piece, begins at the least direct gap of 3.10 eV.", "Some polarisation reaches 1 per μm at 4.27 eV, and at 4.44 eV all of them do, a spread of 0.17 eV. The first polarisation lies at 30° from b and the last at 53° from a, 81° apart.", "Up to 10 eV, the mean ε₂, smoothed by 0.1 eV, has a peak of 0.48 at 5.1 eV.", "Sunlight (AM1.5G) offers 1.3 mA/cm² above the band gap of 3.10 eV, of which a film 500 nm thick on a mirror, with no reflection at its front, absorbs 0.2. With only the radiative loss of a perfect absorber with that gap, a film's efficiency would be 0.4%. That is as uncertain as the absorption near the edge.", "The shift exceeds the gap that it corrects, so the strength of the absorption near the edge is uncertain. Where that absorption is strong, the index is uncertain too, even at long wavelengths. In a magnet one shift for all transitions is crude, and those within an ion's own shell, which colour many such crystals, are missing. r²SCAN+rVV10 misplaces the f levels of Eu, so the transitions from or to them are unreliable.", "The remaining notes are on the crystal's structure and ground state.", "Going by its formulas, the lowest mixture of competing phases holds more trivalent Eu than the crystal does. r²SCAN binds that ion too weakly, and so puts the crystal too low against that mixture.", "The magnetic order is undecided, since the lowest states are too close to rank with confidence.", "The gap depends on the order: in r²SCAN+rVV10 and on the same k-points, another state, with opposed spins and no net moment, has a gap that is 0.07 eV wider."]}, "run_times": {"this_property": ["HSE06 single point with band energies (30 atoms, 36 k-points, bands at 7 k-points, spin-polarised): 2.3 min on 16 vCPUs (Intel Xeon).", "r²SCAN+rVV10 single point with independent-particle optics (30 atoms, 128 k-points, 185 bands, k·p interpolation between the k-points, spin-polarised): 4.6 min on 16 vCPUs (Intel Xeon).", "r²SCAN+rVV10 single point with independent-particle optics (30 atoms, 128 k-points, 1 k-point for the optics, 61 empty bands, spin-polarised): 4.8 min on 16 vCPUs (Intel Xeon).", "Together these used 3.1 vCPU-hours."]}}